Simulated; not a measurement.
{"formula": "ScAlCO", "space_group": "P6_3mc", "property": "point defect", "of": {"defect": "Al vacancy"}, "method": {"name": "HSE06 supercell at one k-point, with the atoms held where r²SCAN left them after a search in PBEsol, and corrected for its size", "program": "VASP 6.6.1, with our DFT code for the band gap and the permittivities, and pydefect 0.10.1 for the correction", "known_error": "This sort of defect wasn't checked systematically, but donors' levels deeper than 0.1 eV were 0.3 eV from measured ones on average, and anion vacancies' 0.5 eV; it binds localised holes less deeply than our study in r²SCAN, by up to 2 eV in the widest gaps."}, "notes": ["Charges from +3 to −3 were calculated, in a supercell of 72 atoms whose images lie 9.7 Å apart. There, at one mean-value k-point, away from Γ, VASP relaxed 37 defect structures with PBEsol, and then, with r²SCAN, the best at each charge that the defect held. A relaxation stops, often at its first step in the second functional, once it is predicted to gain under 4 meV more in the first or 8 meV in the second, and that gain is counted. One that runs out of steps may have up to 50 meV left. The size correction (after Kumagai and Oba) uses a static permittivity of 13 to 22 by axis.", "At a charge of −1 or above, the vacancy's holes can bond the anions around it in many ways. So further starting structures brought those anions together, or moved one towards the empty site. The most promising new structures, if any, were also relaxed in r²SCAN, and count where it finds them clearly lower. A still lower one isn't ruled out.", "Only the nearest neighbours are listed, so longer bonds may be left out.", "The remaining notes are on the crystal's structure and ground state.", "The gap in r²SCAN is typically 20 to 30% too narrow, by our tests."], "values": {"host_band_gap_eV": 2.17, "stable_charges": [3, 1, -2, -3], "further_charges_may_be_stable": true, "transition_levels": [{"charges": "+3/+1", "above_valence_band_eV": null, "below_conduction_band_eV": null}, {"charges": "+1/-2", "above_valence_band_eV": 1.15, "below_conduction_band_eV": 1.03}, {"charges": "-2/-3", "above_valence_band_eV": 1.46, "below_conduction_band_eV": 0.72}]}, "structure": {"cell": {"a": 3.245, "c": 10.177}, "sites": [["Sc", "2b", "1/3", "2/3", 0], ["Al", "2a", 0, 0, 0.2167], ["C", "2b", "1/3", "2/3", 0.6381], ["O", "2a", 0, 0, 0.3932]], "relaxed_in": "r²SCAN", "starting_structure": "a calculated one from the Materials Project"}, "ground_state": {"method": "r²SCAN", "program": "our DFT code", "energy_above_hull_meV_per_atom": 0, "magnetic_order": "none"}, "notes_on_the_results": {"notes": ["VASP then ran HSE06 on eight of the defect's structures and on the perfect cell, with the atoms held. Those are the states that were stable in r²SCAN or might become so, and the hybrid hasn't tested any other charge. The valence-band top is the perfect cell's highest level, moved by r²SCAN's step from its k-point to the true top, and the gap of 2.2 eV is HSE06's by our DFT code.", "A hybrid can put a charge's structures and spins in another order than r²SCAN does, and tends to favour bonds between anions. So any other one that r²SCAN had relaxed was to be repeated too, if by r²SCAN's differences of energy it would come within 0.2 eV of being stable in HSE06, or within 0.8 eV where it has more such bonds than r²SCAN's choice. That added one run, at a charge of +3, but that changes none of the stable states.", "As the Fermi level rises through the gap, the defect's charge goes from +3 to +1, then −2, then −3. (+1/−2) lies 1.15 eV above the valence-band top and 1.03 eV below the conduction-band bottom. It takes more than one electron at once (negative U), and there the charge 0 lies 0.42 eV higher and −1 lies 0.09 eV higher. (−2/−3) lies 1.46 eV above the valence-band top and 0.72 eV below the conduction-band bottom.", "At a charge of −3, its nearest O (at first 1.80 Å away) moves about 0.2 Å outwards, and its 3 nearest C (at first 2.04 Å away) move about 0.15 Å outwards. At a charge of −2, with one unpaired electron and 45% of the atoms' spin on one C, its nearest O (at first 1.80 Å away) moves about 0.2 Å outwards, and its 3 nearest C (at first 2.04 Å away) move about 0.15 Å outwards. At a charge of +1, one C atom nearby moves 2.3 Å, into the empty site, and then has 2 C at 1.46 Å. At a charge of +3, one C atom nearby moves 2.6 Å, into the empty site, and then has 2 C at 1.36 Å.", "With self-interaction taken out, the study in r²SCAN traps a hole 1.51 eV from the valence-band top, at a charge of −2. Methods can differ by half an eV or more on such a carrier, even on one structure.", "At one or more charges, the potentials at the distant atoms, on which the correction for the supercell's size is aligned, disagree among themselves. So that correction is unusually uncertain there, and the values that it's likeliest to spoil aren't given."]}, "run_times": {"this_property": ["Our DFT code, r²SCAN single point (8 atoms, 147 k-points): 4 s on 4 vCPUs (Intel Xeon 6975P-C).", "Our DFT code, HSE06 single point with band energies (8 atoms, 147 k-points, bands at 2 k-points): 23 s on 16 vCPUs (AMD EPYC).", "Our DFT code, r²SCAN single point with band energies (8 atoms, 243 k-points, bands at 4 k-points): 5 s on 4 vCPUs (AMD EPYC).", "Our DFT code, r²SCAN DFPT Γ-point phonons, permittivity and Born charges with their ground state (8 atoms, 243 k-points, 576-point k-mesh for the density and further k-points of its own for the field's response): 21 s on 16 vCPUs (AMD EPYC).", "pydefect, finite-size charge corrections, 55 runs: 2 to 5 s each on 4 vCPUs, summing to 2.4 min.", "Its runs, timed or not, include those on the perfect crystal, and the semilocal search for the defect's structures."]}}